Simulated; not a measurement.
{"formula": "Ti6O2N", "space_group": "Pnnm", "property": "electric field gradients and quadrupole couplings", "method": {"name": "r²SCAN", "program": "dft", "known_error": "In our tests on 74 crystals, 83 quadrupole couplings of various elements lay typically 10% from the measured ones, and within 25% four times in five, though small ones can be far off."}, "notes": ["The gradients are for atoms at rest. Vzz is the tensor's principal value of largest size. A coupling is the size of eQVzz/h, for the isotope's tabulated quadrupole moment Q (Stone, IAEA, INDC(NDS)-0833, 2021). A site's number counts its element's sites in the structure's order."], "caution": "Some of these results are doubtful; see the notes after them.", "values": {"sites": {"Ti1": {"Vzz_1e21_V_per_m2": -2.5, "asymmetry": 0.14, "isotope": "49Ti", "quadrupole_coupling_size_MHz": 14.9, "highest_NQR_line_MHz": 3.19}, "Ti2": {"Vzz_1e21_V_per_m2": -2.1, "asymmetry": 0.62, "isotope": "49Ti", "quadrupole_coupling_size_MHz": 12.5, "highest_NQR_line_MHz": 2.58}, "O": {"Vzz_1e21_V_per_m2": -0.55, "asymmetry": 0.3, "isotope": "17O", "quadrupole_coupling_size_MHz": 0.341, "highest_NQR_line_MHz": 0.101}, "N": {"Vzz_1e21_V_per_m2": 0.33, "asymmetry": 0.89, "Vzz_axis": "along c", "isotope": "14N", "quadrupole_coupling_size_MHz": 0.162, "highest_NQR_line_MHz": 0.157}}}, "structure": {"cell": {"a": 4.744, "b": 5.148, "c": 8.933}, "sites": [["Ti", "4g", 0.2611, 0.175, 0], ["Ti", "8h", 0.2471, 0.1628, 0.3327], ["O", "4e", 0, 0, 0.1605], ["N", "2c", 0, 0.5, 0]], "relaxed_in": "r²SCAN", "starting_structure": "a calculated one from the Alexandria database"}, "ground_state": {"method": "r²SCAN", "program": "dft", "energy_above_hull_meV_per_atom": 11, "magnetic_order": "none"}, "notes_on_the_results": {"notes": ["By Löwdin's projections, N's p orbital along the axis of Vzz holds 1.42 electrons, and the two across it 1.43 each on average. These counts move charge from anions to cations, so they compare only between sites with like neighbours, and to about 0.03 electron. In our tests an imbalance of under 0.2 electron followed the gradient poorly.", "At Ti1, Ti2 and O, a coarser mesh of k-points may change the gradient by up to a quarter, or by 0.04 × 10²¹ V/m² where it is small.", "Where the asymmetry is near 1, Vzz's sign and axis say little."]}, "run_times": {"this_property": ["r²SCAN single point with electric field gradients, 2 runs (18 atoms): 12 s (392 k-points) and 25 s (900 k-points) on 16 vCPUs (AMD EPYC).", "r²SCAN single point (18 atoms, 392 k-points): 13 s on 16 vCPUs (AMD EPYC).", "Together these used 13 vCPU-minutes."]}}